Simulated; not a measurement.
{"formula": "TiFeRuIr", "space_group": "F-43m", "property": "Bader charges", "method": {"name": "r²SCAN, with Bader's analysis of the density", "program": "our DFT code", "known_error": "In our tests on over 100 crystals, our DFT code's and VASP's mean charges of an element differed by 0.01 e in the median, and by about 0.3 e at most, in perchlorates, where our DFT code's match a calculation with all the electrons."}, "notes": ["A Bader charge is not an oxidation state: in a salt it's usually smaller, and in an alloy it also counts how the atoms share the space.", "Our own script averages the atoms' charges, and gives any maximum of the density on a bond between two like atoms of a non-metal or metalloid to those atoms.", "Electrons between the atoms, as in an electride, count as an atom's unless the density has a maximum there.", "The values leave out spin–orbit coupling.", "The remaining notes are on the crystal's structure and ground state.", "r²SCAN puts the magnetic metals Cr, Fe and Co too low in energy beside many of their compounds, so one that has been made can seem unstable, most of all where that element is among its competing phases.", "The magnetic orders were compared without spin–orbit coupling, which is strong on Ru, and can change which is lowest.", "r²SCAN can give a metal moments that are too large, or that the real one lacks, and can choose the wrong order."], "structure": {"cell": {"a": 6.073}, "sites": [["Ti", "4a", 0, 0, 0], ["Fe", "4b", 0.5, 0.5, 0.5], ["Ru", "4c", 0.25, 0.25, 0.25], ["Ir", "4d", 0.75, 0.75, 0.75]], "relaxed_in": "r²SCAN", "starting_structure": "a calculated one from the Alexandria database"}, "values": {"mean_charges_e": {"Ti": 1.55, "Fe": 0.65, "Ru": -0.72, "Ir": -1.49}, "mean_basin_volumes_Å3": {"Ti": 8.6, "Fe": 10.2, "Ru": 17.0, "Ir": 20.2}}, "ground_state": {"method": "r²SCAN", "program": "our DFT code", "energy_above_hull_meV_per_atom": 4, "magnetic_order": "ferromagnetic"}, "run_times": {"this_property": ["Our DFT code, r²SCAN single point with Bader charges (4 atoms, 16×16×16 k-mesh, spin-polarised): 50 s on 4 vCPUs (Intel Xeon)."]}}